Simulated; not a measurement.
{"formula": "C11H13NO", "space_group": "P2_1", "property": "Bader charges", "method": {"name": "r²SCAN+rVV10, with Bader's analysis of the density", "program": "our DFT code", "known_error": "In our tests on over 100 crystals, our DFT code's and VASP's mean charges of an element differed by 0.01 e in the median, and by about 0.3 e at most, in perchlorates, where our DFT code's match a calculation with all the electrons."}, "notes": ["Sites are numbered by element in the order of the structure's list, and are given only where an element's atoms differ by 0.05 e or more.", "A Bader charge is not an oxidation state: in a salt it's usually smaller, and in an alloy it also counts how the atoms share the space.", "Our own script averages the atoms' charges, and gives any maximum of the density on a bond between two like atoms of a non-metal or metalloid to those atoms.", "The remaining notes are on the crystal's structure and ground state.", "In a crystal of molecules, the gap in r²SCAN+rVV10 was typically 35 to 45% narrower than by G₀W₀ in our tests."], "values": {"mean_charges_e": {"C": 0.17, "H": 0.05, "O": -1.26, "N": -1.25}, "charges_of_unlike_sites_e": {"C1": -0.05, "C2": -0.02, "C3": -0.03, "C4": 0.4, "C5": -0.04, "C6": 1.48, "C7": -0.05, "C8": 0.31, "C9": -0.04, "C10": -0.04, "C11": -0.02, "H1": 0.03, "H2": 0.02, "H3": 0.05, "H4": 0.02, "H5": 0.03, "H6": 0.06, "H7": 0.08, "H8": 0.1, "H9": 0.03, "H10": 0.02, "H11": 0.02, "H12": 0.09, "H13": 0.07}, "mean_basin_volumes_Å3": {"C": 9.7, "H": 6.6, "O": 17.8, "N": 10.6}}, "structure": {"cell": {"a": 6.246, "b": 8.293, "c": 8.93, "beta": 106.58}, "sites": [["C", "2a", 0.0175, 0, 0.1821], ["C", "2a", 0.0425, 0.9086, 0.0581], ["C", "2a", 0.0775, 0.1043, 0.6816], ["C", "2a", 0.1341, 0.2162, 0.5628], ["C", "2a", 0.1444, 0.3867, 0.0699], ["C", "2a", 0.1667, 0.659, 0.6784], ["C", "2a", 0.189, 0.5677, 0.8237], ["C", "2a", 0.1834, 0.0447, 0.3337], ["C", "2a", 0.3518, 0.4532, 0.0746], ["C", "2a", 0.3761, 0.5456, 0.9506], ["C", "2a", 0.3814, 0.2544, 0.6019], ["H", "2a", 0.0423, 0.329, 0.5586], ["H", "2a", 0.1031, 0.5879, 0.3459], ["H", "2a", 0.1289, 0.3175, 0.1691], ["H", "2a", 0.1366, 0.1554, 0.7989], ["H", "2a", 0.1557, -0.0133, 0.6809], ["H", "2a", 0.2011, 0.8541, 0.0598], ["H", "2a", 0.2434, 0.9386, 0.4073], ["H", "2a", 0.3307, 0.1074, 0.3187], ["H", "2a", 0.4161, 0.3341, 0.5146], ["H", "2a", 0.4347, 0.3133, 0.7158], ["H", "2a", 0.4819, 0.1455, 0.6074], ["H", "2a", 0.4928, 0.4301, 0.1757], ["H", "2a", 0.4652, 0.0999, 0.048], ["O", "2a", 0.3129, 0.732, 0.6375], ["N", "2a", 0.0525, 0.1492, 0.4055]], "relaxed_in": "r²SCAN+rVV10", "starting_structure": "a measured one from the Crystallography Open Database"}, "ground_state": {"method": "r²SCAN+rVV10", "program": "our DFT code", "energy_above_hull_meV_per_atom": 121, "magnetic_order": "none"}, "notes_on_the_results": {"notes": ["The remaining notes are on the crystal's structure and ground state.", "Its volume ends 6% smaller than in the measured structure from which it began. The calculation leaves out thermal and zero-point expansion."]}, "run_times": {"this_property": ["Our DFT code, r²SCAN+rVV10 single point with Bader charges (52 atoms, 90 k-points): 34 s on 16 vCPUs (AMD EPYC)."]}}